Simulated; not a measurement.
{"series": "dissociative adsorption, as the face changes (reaction: SiH₂Cl₂(g) → SiHCl₂* + H*; crystal: 4H-SiC; cover of the other sites: H; site: an atom of a step's edge and the lower terrace's nearest)", "what_changes": "the face", "about": "These values are gathered from the members' own records, and the series may have further members that aren't given here. A pair of members is compared in the methods that have both. The methods disagree on it if two put it in opposite orders, each by more than any stated margin, and it's otherwise too close to tell if one is within that margin. Signs are counted likewise. A percentage is null where the mean size is within the margin. Agreement between methods doesn't show that they're right.", "quantities": [{"quantity": "the adsorption energy, in eV", "methods_and_checks": ["Plane-wave PAW DFT on slabs in the DFT code, with no zero-point terms. A learned potential proposed the structures, r²SCAN+rVV10 converged them, and any other method is a single point on those. This sort of step missed our check against measurements. Against 3 measured activation energies of hydrides' and HCl's sticking on Si(001) and Ge(001), with zero-point terms added and the lowest of our mechanisms for each, r²SCAN+rVV10 was off by 0.33 eV on average (98% of their mean size), and too low in each. On the same structures the error was 0.26 eV (77%) in HSE06-D3(BJ), 0.21 eV (62%) in rev-vdW-DF2, 0.19 eV (57%) in RPBE. An apparent activation energy of sticking is only a rough measure of the saddle's energy from the gas. RPBE has no dispersion term, so can put a state that dispersion binds, as it does a large adsorbed molecule, far too high. The methods' agreement is therefore also counted without it."], "members": [{"member": "(000-1) with bilayer steps, at an atom of a step's edge and the lower terrace's nearest (bare Si and bare C)", "r²SCAN+rVV10": -0.41, "HSE06-D3(BJ)": -0.61, "rev-vdW-DF2": -0.38, "RPBE": 0.17}, {"member": "(0001) with bilayer steps, at an atom of a step's edge and the lower terrace's nearest (bare C and bare Si)", "note": "Its own record lists a doubt.", "r²SCAN+rVV10": -0.38, "HSE06-D3(BJ)": -0.69, "rev-vdW-DF2": -0.54, "RPBE": 0.32}], "agreement": {"margin": 0.03, "all methods but RPBE": {"on_each_member's_sign": {"agree": 2, "disagree": 0}, "on_each_pair's_order": {"agree": 0, "disagree": 0, "too_close_to_tell": 1}}, "all methods": {"on_each_member's_sign": {"agree": 0, "disagree": 2}, "on_each_pair's_order": {"agree": 0, "disagree": 1}}, "HSE06-D3(BJ) against r²SCAN+rVV10": {"on_each_member's_sign": {"agree": 2, "disagree": 0}, "on_each_pair's_order": {"agree": 0, "disagree": 0, "too_close_to_tell": 1}, "mean_difference": -0.255, "mean_absolute_difference_as_percent_of_the_mean_size": 64.6, "mean_absolute_difference_in_changes_between_members_as_percent_of_their_mean_size": null}, "rev-vdW-DF2 against r²SCAN+rVV10": {"on_each_member's_sign": {"agree": 2, "disagree": 0}, "on_each_pair's_order": {"agree": 0, "disagree": 0, "too_close_to_tell": 1}, "mean_difference": -0.065, "mean_absolute_difference_as_percent_of_the_mean_size": 24.1, "mean_absolute_difference_in_changes_between_members_as_percent_of_their_mean_size": null}, "RPBE against r²SCAN+rVV10": {"on_each_member's_sign": {"agree": 0, "disagree": 2}, "on_each_pair's_order": {"agree": 0, "disagree": 0, "too_close_to_tell": 1}, "mean_difference": 0.64, "mean_absolute_difference_as_percent_of_the_mean_size": 162.0, "mean_absolute_difference_in_changes_between_members_as_percent_of_their_mean_size": null}}}, {"quantity": "the reaction energy, in eV", "methods_and_checks": ["Plane-wave PAW DFT on slabs in the DFT code, with no zero-point terms. A learned potential proposed the structures, r²SCAN+rVV10 converged them, and any other method is a single point on those. This sort of step missed our check against measurements. Against 3 measured activation energies of hydrides' and HCl's sticking on Si(001) and Ge(001), with zero-point terms added and the lowest of our mechanisms for each, r²SCAN+rVV10 was off by 0.33 eV on average (98% of their mean size), and too low in each. On the same structures the error was 0.26 eV (77%) in HSE06-D3(BJ), 0.21 eV (62%) in rev-vdW-DF2, 0.19 eV (57%) in RPBE. An apparent activation energy of sticking is only a rough measure of the saddle's energy from the gas. RPBE has no dispersion term, so can put a state that dispersion binds, as it does a large adsorbed molecule, far too high. The methods' agreement is therefore also counted without it."], "members": [{"member": "(000-1) with bilayer steps, at an atom of a step's edge and the lower terrace's nearest (bare Si and bare C)", "r²SCAN+rVV10": -3.53, "HSE06-D3(BJ)": -4.0, "rev-vdW-DF2": -3.52, "RPBE": -2.68}, {"member": "(0001) with bilayer steps, at an atom of a step's edge and the lower terrace's nearest (bare C and bare Si)", "note": "Its own record lists a doubt.", "r²SCAN+rVV10": -3.26, "HSE06-D3(BJ)": -3.73, "rev-vdW-DF2": -3.24, "RPBE": -2.16}], "agreement": {"margin": 0.03, "all methods but RPBE": {"on_each_member's_sign": {"agree": 2, "disagree": 0}, "on_each_pair's_order": {"agree": 1, "disagree": 0}}, "all methods": {"on_each_member's_sign": {"agree": 2, "disagree": 0}, "on_each_pair's_order": {"agree": 1, "disagree": 0}}, "HSE06-D3(BJ) against r²SCAN+rVV10": {"on_each_member's_sign": {"agree": 2, "disagree": 0}, "on_each_pair's_order": {"agree": 1, "disagree": 0}, "mean_difference": -0.47, "mean_absolute_difference_as_percent_of_the_mean_size": 13.8, "mean_absolute_difference_in_changes_between_members_as_percent_of_their_mean_size": 0.0}, "rev-vdW-DF2 against r²SCAN+rVV10": {"on_each_member's_sign": {"agree": 2, "disagree": 0}, "on_each_pair's_order": {"agree": 1, "disagree": 0}, "mean_difference": 0.015, "mean_absolute_difference_as_percent_of_the_mean_size": 0.4, "mean_absolute_difference_in_changes_between_members_as_percent_of_their_mean_size": 3.7}, "RPBE against r²SCAN+rVV10": {"on_each_member's_sign": {"agree": 2, "disagree": 0}, "on_each_pair's_order": {"agree": 1, "disagree": 0}, "mean_difference": 0.975, "mean_absolute_difference_as_percent_of_the_mean_size": 28.7, "mean_absolute_difference_in_changes_between_members_as_percent_of_their_mean_size": 92.6}}}]}